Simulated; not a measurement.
{"formula": "LiTaIr2", "space_group": "Fm-3m", "property": "orbital make-up of the electronic states", "method": {"name": "r²SCAN, with Löwdin's projections of the states", "program": "our DFT code", "known_error": "In our tests on 61 crystals, our DFT code and VASP agreed within 0.05 eV on a centre and 1 point on a share nine times in ten, but another choice of orbitals often changes a share by 10 to 60% of itself, and typically moves a centre by 0.1 eV, or by 0.3 for an early metal's d and 0.7 for a metal's p."}, "notes": ["Our DFT code projects the states on free atoms' orbitals, made orthogonal by Löwdin's method, and our own script averages over energy, so counts and shares are approximate.", "A shell's centre is the mean energy of the middle 80% of its filled states, over all its element's atoms, and its marks are the means around their 10% and 90% points. Its count includes its share of the bonds, so a formally empty shell has one too.", "Energies are from the Fermi level, and states are counted down to −12 eV, or −17 for Ta 5d. A shell may have gaps between its marks, so its centre is a mean and needn't be a level. Weight in a distant band can pull a mark far out, and the centre too.", "Densities of states are of both spins, and are converged to about 5%, except beside narrow peaks and in dips. Those at the Fermi level are averaged over about 0.1 eV, so beside a steep edge they take in its tail.", "The rest of the states lies in shells that aren't named, such as most elements' outer s, or in no orbital, as between the atoms. Most metals' empty p shells aren't projected on, so their neighbours' counts and shares take in part of that weight.", "These states are calculated without spin–orbit coupling, which would split Ir 5d and Ta 5d."], "values": {"filled_shells": {"Ta 5d": {"electrons_per_atom": 3.9, "centre_eV": -4.09, "lower_mark_eV": -5.9, "upper_mark_eV": -1.4}, "Ir 5d": {"electrons_per_atom": 8.0, "centre_eV": -3.77, "lower_mark_eV": -5.6, "upper_mark_eV": -1.9}}, "states_at_the_fermi_level_per_eV_per_atom": 0.054, "mean_states_per_eV_per_atom_in_ranges_from_the_fermi_level": {"−1.5 to 0 eV": 0.28, "−0.3 to 0 eV": 0.038, "0 to 0.3 eV": 0.16, "0 to 1.5 eV": 0.62}, "shares_at_the_fermi_level_percent": {"Ir 5d": 68, "Ta 5d": 13, "the rest": 19}, "states_at_the_fermi_level_per_eV_per_atom_of_its_element": {"Ta 5d": 0.027, "Ir 5d": 0.073}}, "structure": {"cell": {"a": 6.116}, "sites": [["Li", "4a", 0, 0, 0], ["Ta", "4b", 0.5, 0.5, 0.5], ["Ir", "8c", 0.25, 0.25, 0.25]], "relaxed_in": "r²SCAN", "starting_structure": "a calculated one from the Materials Project"}, "ground_state": {"method": "r²SCAN", "program": "our DFT code", "energy_above_hull_meV_per_atom": 0, "magnetic_order": "none"}, "notes_on_the_results": {"notes": ["Within 1.5 eV of the Fermi level the density of states, per eV and atom and averaged over about 0.1 eV, is highest (0.81) at +1.45 eV. Within 1.5 eV of the Fermi level it is lowest (0.033) at −0.10 eV."]}, "run_times": {"this_property": ["Our DFT code, r²SCAN single point with density of states (4 atoms, 10×10×10 k-mesh, 19×19×19 k-mesh for the density of states): 15 s on 4 vCPUs (Intel Xeon)."]}}